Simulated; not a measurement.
{"formula": "Ba6CuAu", "space_group": "P-31c", "property": "Mössbauer parameters", "of": {"nucleus": "197Au"}, "method": {"name": "r²SCAN", "program": "dft", "known_error": "Those of linear gold(I) were 11 to 38% too small, and those of square-planar gold(III) up to 1.9 mm/s off, most of all where the measured one is near zero. These runs use the DFT code's usual PAW data, as the ground state did."}, "notes": ["The hyperfine field rests on the calculated magnetic order, leaves out its orbital and dipolar parts, which can be as large, and isn't given as a value. It has hardly been tested at this nucleus, and may be several times off.", "Spin–orbit coupling is left out, which can move the gradients at and beside Au. In our tests it moved some heavy elements' by next to nothing, and Bi's in Bi₂Se₃ by over half.", "The gradients are those of the magnetic state, whose order, uneven filling of the orbitals or slight distortion can give a site a gradient or an asymmetry that the structure's symmetry forbids.", "A range runs over a site's atoms, which the magnetic state makes differ.", "The line was fitted to shifts from −1.47 to +2.45 mm/s, so one outside that range may be further off.", "The remaining notes are on the crystal's structure and ground state.", "r²SCAN can give a metal moments that are too large, or that the real one lacks, and can choose the wrong order."], "values": {"sites": {"Au": {"isomer_shift_mm_per_s": null, "quadrupole_splitting_mm_per_s": {"from": -0.16, "to": 0.24}, "Vzz_1e21_V_per_m2": {"from": -1.5, "to": 2.28}, "asymmetry": 0, "Vzz_axis": "along c", "contact_hyperfine_field_T": null}}}, "structure": {"cell": {"a": 8.056, "c": 15.16}, "sites": [["Ba", "12i", 0.005, 0.3335, 0.1233], ["Cu", "2b", 0, 0, 0], ["Au", "2c", "1/3", "2/3", 0.25]], "relaxed_in": "r²SCAN", "starting_structure": "a calculated one from the Alexandria database"}, "ground_state": {"method": "r²SCAN", "program": "dft", "energy_above_hull_meV_per_atom": null, "magnetic_order": "ferromagnetic"}, "notes_on_the_results": {"notes": ["The parameters are for atoms at rest. Velocities are for the γ ray of 77.3 keV. The splitting has the sign of eQVzz, for the ground level's tabulated quadrupole moment Q of +547 mb (Stone, IAEA, INDC(NDS)-0833, 2021).", "At Au the isomer shift comes out as +8.61 to +8.66 mm/s.", "At Au the calculation gives a contact hyperfine field of +3.3 to +11.0 T, counted as positive along the crystal's net spin moment.", "The isomer shift is against a source in Pt, from the density at the nucleus by a straight line that is fitted to the measured shifts of 12 sites. It misses those by nearly a fifth of their range, so the shift isn't given as a value.", "The remaining notes are on the crystal's structure and ground state.", "We don't give the energy above the hull, which is in doubt."]}, "run_times": {"this_property": ["r²SCAN single point with electric field gradients, 2 runs (16 atoms, 320 k-points, spin-polarised): 3.4 to 7.8 min each on 16 vCPUs (Intel Xeon).", "r²SCAN single point with electric field gradients on a coarser k-mesh as a check, 2 runs (16 atoms, 144 k-points, spin-polarised): 4.3 to 5.2 min each on 16 vCPUs (Intel Xeon).", "Together these used 5.5 vCPU-hours."]}}